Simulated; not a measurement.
{"formula": "K4MnF6", "space_group": "R-3c", "property": "effective masses", "method": {"name": "r²SCAN+U without spin–orbit coupling or phonons, as the bare bands' conductivity masses, averaged over each edge's carriers at 300 K", "program": "The DFT code and BoltzTraP2 26.3.1"}, "notes": ["A carrier's mass is the harmonic mean over directions.", "The distance to the next band is the least at one k-point, among the states within 0.1 eV of the edge.", "A density-of-states mass is that of one band with both spins which would hold as many carriers.", "The moments are held in their order, which a real crystal may have lost at 300 K. Another order, even of nearly the same energy, can halve or double a heavy mass.", "These masses can depend strongly on the U, and with the same U two codes differed by a quarter in one of our tests. Real carriers in such a crystal may hop as small polarons, which are left out.", "Coordinates of k are in the reciprocal axes of the conventional cell.", "The remaining notes are on the crystal's structure and ground state.", "In our tests on five chlorides and bromides, the gap in r²SCAN with a U was up to 1.5 eV too narrow. We have tested no fluoride, whose gap may be several eV too narrow.", "r²SCAN+U can choose the wrong magnetic order, or give one to a crystal that really has none."], "caution": "Some of these results are doubtful; see the notes after them.", "values": {"electron_mass_mₑ": 0.56, "electron_density_of_states_mass_mₑ": 0.35, "effective_density_of_conduction_states_at_300_K_per_cm3": 5.2e+18, "conduction_bottom_at": "Γ", "distance_to_the_next_conduction_band_of_its_spin_eV": 1.96, "distance_to_the_conduction_bottom_of_the_other_spin_eV": 0.22, "hole_mass_mₑ": 34, "hole_masses_by_direction_mₑ": {"in the ab plane": 39, "along c": 27}, "hole_density_of_states_mass_mₑ": 18, "effective_density_of_valence_states_at_300_K_per_cm3": 1.9e+21, "valence_top_at": "zone-boundary point k = (0, 0.5, 1)", "distance_to_the_next_valence_band_of_its_spin_eV": 0.0, "distance_to_the_valence_top_of_the_other_spin_eV": 2.97}, "structure": {"cell": {"a": 10.122, "c": 12.628}, "sites": [["K", "6a", 0, 0, 0.25], ["K", "18e", 0.3647, 0, 0.25], ["Mn", "6b", 0, 0, 0], ["F", "36f", 0.025, 0.1821, 0.4019]], "relaxed_in": "r²SCAN+U (U = 1.7 eV on Mn)", "starting_structure": "a calculated one from the Alexandria database"}, "ground_state": {"method": "r²SCAN+U", "program": "dft", "energy_above_hull_meV_per_atom": 8, "magnetic_order": "ferromagnetic", "kind_of_order_is_decided_in_this_method": false}, "notes_on_the_results": {"notes": ["The remaining notes are on the crystal's structure and ground state.", "The magnetic order is undecided, since the lowest states are too close to rank with confidence.", "The gap depends on the order: in r²SCAN+U and on the same k-points, another state, with opposed spins and no net moment, has a gap that is 0.13 eV wider."], "on_the_method": {"known_error": "We have no test on magnets or on bands as narrow as its holes', whose masses depend strongly on the functional and the U, and whose real carriers often hop as small polarons."}}, "run_times": {"this_property": ["r²SCAN+U single point with band energies, 5 runs (22 atoms, 108 k-points, spin-polarised): from 9 s (bands at 23 k-points) to 59 s (bands at 320 k-points) on 16 vCPUs, summing to 2.4 min.", "BoltzTraP2, band interpolation and Boltzmann transport (22 atoms, 6 bands, 136 irreducible k-points): 3 s on 4 vCPUs (Intel Xeon).", "Together these used 39 vCPU-minutes."]}}